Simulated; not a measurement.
{"formula": "Sr2YFe2AlO7", "space_group": "Ima2", "property": "lattice thermal conductivity", "of": {"temperature_K": 300}, "method": {"name": "harmonic phonons by finite displacements in r²SCAN+U", "program": "Our DFT code for the forces and phonopy 4.13 for the interpolation, with our own scripts for the force constants and sums", "known_error": "In our tests of r²SCAN, 11 of 136 crystals with a measured structure had an imaginary mode, and in 7 crystals whose lowest mode was at 20i to 73i cm⁻¹, VASP's lay within 9 cm⁻¹ of it."}, "notes": ["Wavevectors q are in the reciprocal axes of the conventional cell. After ≡ comes the shortest equivalent one.", "The remaining notes are on the crystal's structure and ground state.", "In our tests on oxides, the gap in r²SCAN with a U missed measured ones by 0.5 eV on average, and was about as often too wide as too narrow.", "r²SCAN+U can choose the wrong magnetic order, or give one to a crystal that really has none."], "caution": "The crystal's structure or ground state is in some doubt; see the notes after the results.", "structure": {"cell": {"a": 21.856, "b": 5.763, "c": 5.529}, "sites": [["Sr", "8c", 0.1558, 0.0207, 0], ["Y", "4a", 0, 0, 0.0243], ["Fe", "8c", 0.0812, 0.5049, 1.0072], ["Al", "4b", 0.25, 0.5719, 0.0086], ["O", "4b", 0.25, 0.6803, 0.3119], ["O", "8c", 0.063, 0.2017, 0.7775], ["O", "8c", 0.0724, 0.7037, 0.7208], ["O", "8c", 0.1806, 0.0693, 0.4604]], "relaxed_in": "r²SCAN+U (U = 2.5 eV on Fe)", "starting_structure": "a calculated one from the Materials Project"}, "values": {"conductivity_W_per_m_K": null}, "ground_state": {"method": "r²SCAN+U", "program": "our DFT code", "energy_above_hull_meV_per_atom": 62, "magnetic_order": "antiferromagnetic"}, "notes_on_the_results": {"notes": ["No conductivity was calculated, since the Boltzmann equation needs every phonon to be real.", "There are imaginary modes at 1 of the 5 wavevectors that were calculated. The lowest calculated mode is 21i cm⁻¹ at the zone-boundary point q = (0, 0, 1) ≡ (1, 0, 0). It has 31% of its kinetic energy on Sr, 29% on O, 19% on Y and 16% on Fe. O moves furthest. So the crystal would probably distort at 0 K, unless zero-point motion prevents it. Heat can make such a structure stable, which harmonic phonons can't show.", "The remaining notes are on the crystal's structure and ground state.", "The lowest calculated mixture of competing phases rests on the fitted energy of Fe, with which that metal's compounds are usually off by 0.1 eV for each of its atoms, and seldom by over 0.3. Alloys and other metal-rich compounds of Fe are left out in r²SCAN+U, and one of them might lower the mixture."]}, "run_times": {"this_property": ["Our DFT code, r²SCAN+U single point, 183 runs (spin-polarised): from 20 s (26 atoms, 72 k-points) to 6.1 min (52 atoms, 36 k-points) on 16 vCPUs, summing to 8.0 h.", "Our DFT code, PBEsol+U single point, 2 runs (26 atoms, 32 k-points, spin-polarised): 45 to 56 s each on 4 vCPUs (Intel Xeon).", "Our DFT code, PBEsol+U single point (26 atoms, 147 k-points, spin-polarised): 28 s on 16 vCPUs (AMD EPYC).", "Our DFT code, PBEsol+U search for the lowest filling of the orbitals (26 atoms, 9 k-points, spin-polarised, light settings): 2.0 min on 4 vCPUs (Intel Xeon).", "Our DFT code, PBEsol+U relaxation (26 atoms, 32 k-points, spin-polarised, 7 steps): 47 s on 16 vCPUs (Intel Xeon).", "Our DFT code, PBEsol+U single point with band energies, 2 runs (26 atoms, 147 k-points, spin-polarised): 31 s (bands at 25 k-points) and 44 s (bands at 68 k-points) on 16 vCPUs (AMD EPYC).", "Our DFT code, PBEsol+U DFPT permittivity and Born charges with their ground state (26 atoms, 48 k-points, further k-points of its own for the field's response, spin-polarised): 4.7 min on 16 vCPUs (Intel Xeon).", "phonopy, phonon spectrum and thermal properties from given force constants (26 atoms): 12 s on 4 vCPUs (AMD EPYC).", "phonopy, phonon density of states from given force constants (26 atoms): 6 s on 4 vCPUs (AMD EPYC).", "Together these used 129 vCPU-hours."]}}